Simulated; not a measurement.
{"formula": "Ca4PtZn3", "space_group": "Pmm2", "property": "surface energy and work function", "of": {"face": "(0 1 0)", "terminations": ["Ca2PtZn, with Ca2Zn2 at 2.18 Å beneath it as cut", "Ca2Zn2, with Ca2PtZn at 2.18 Å beneath it as cut"]}, "method": {"name": "r²SCAN on a slab", "program": "dft", "known_error": "In our r²SCAN tests, work functions were 0.2 eV too low on average and up to 0.7 (37 faces of 16 crystals), and five elements' mean surface energies within 21% of measurement; compounds' are untested."}, "notes": ["The surface stress is rough: in our test on one face of a metal, it went from 0.8 to 1.9 N/m with the mesh and the thickness.", "The cut breaks 13.0 Ca–Zn (3.13 to 3.19 Å), 10.8 Ca–Ca (3.72 to 3.89 Å), 4.3 Ca–Pt (3.14 Å), 2.2 Pt–Zn (2.56 Å) and 2.2 Zn–Zn (2.58 Å) bonds per nm², for the two new faces together.", "The slab's two sides differ, so its energy and stress are their means, and any pair of numbers is in the order of the terminations.", "The slab is bare and stoichiometric. A learned potential (PET-OMat) chose its cut and starting positions, from which r²SCAN relaxed it, with its middle held. A reconstruction may have been missed, and no other thickness was tried.", "The values leave out spin–orbit coupling."], "values": {"mean_surface_energy_J_per_m2": 0.8, "work_function_eV": [2.97, 3.02], "mean_tensile_surface_stress_averaged_over_directions_N_per_m": 0.5, "outer_atoms_move_out_from_slab_middle_A": [{"Ca": {"least": -0.03, "greatest": 0.17}, "Pt": -0.29, "Zn": -0.09}, {"Ca": {"least": -0.21, "greatest": -0.02}, "Zn": {"least": -0.21, "greatest": -0.06}}]}, "structure": {"cell": {"a": 4.176, "b": 4.364, "c": 11.059}, "sites": [["Ca", "1a", 0, 0, 0], ["Ca", "1b", 0, 0.5, 0.3036], ["Ca", "1c", 0.5, 0, 0.5252], ["Ca", "1d", 0.5, 0.5, 0.7981], ["Pt", "1a", 0, 0, 0.7198], ["Zn", "1b", 0, 0.5, 0.5983], ["Zn", "1c", 0.5, 0, 0.2188], ["Zn", "1d", 0.5, 0.5, 0.0938]], "relaxed_in": "r²SCAN", "starting_structure": "a calculated one from the Alexandria database", "slab": {"atoms": 24, "thickness_A": 13.1, "surface_cell": {"a": 4.18, "b": 11.06, "gamma": 90.0}}}, "ground_state": {"method": "r²SCAN", "program": "dft", "energy_above_hull_meV_per_atom": 25, "magnetic_order": "none"}, "run_times": {"this_property": ["The learned potential PET-OMat, first guess at the structure, which DFT may not use (8 atoms): 15 s on 4 vCPUs (Intel Xeon).", "The learned potential PET-OMat, screening and relaxations of candidate slabs, 3 runs (at most 112 atoms): from 18 s (1 face) to 3.0 min (12 faces) on 16 vCPUs, summing to 3.6 min.", "r²SCAN relaxation in a fixed cell, 4 runs (cell with vacuum, 4 steps): from 12 s (8 atoms, 81 k-points) to 1.7 min (24 atoms, 36 k-points) on 16 vCPUs, summing to 2.6 min.", "r²SCAN single point, 2 runs (8 atoms, 169 k-points, cell with vacuum): 76 to 80 s each on 4 vCPUs (Intel Xeon).", "r²SCAN single point, 5 runs: from 11 s (8 atoms, 1,014 k-points) to 65 s (24 atoms, 65 k-points, cell with vacuum) on 16 vCPUs, summing to 3.1 min.", "Together these used 2.7 vCPU-hours.", "These runs were for 4 cuts of its faces together."]}}